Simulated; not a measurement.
{"material": "amorphous Ca₀.₉B₀.₁O₁.₀₅ on GaN", "family": "amorphous insulators on GaN and silicon carbide", "design": {"channel": "GaN", "host": "Ca", "guest": "B", "share": 0.1, "nitrogen": 0}, "what": "one periodic stack of amorphous Ca₀.₉B₀.₁O₁.₀₅ and GaN(0001), with two interfaces", "formula": "Ca53Ga120B6H18N120O71", "method": "Quenched from the melt with the learned potential PET-MAD, and partly relaxed in r²SCAN with the channel's inner planes held. The barriers use this stack's line-up, HSE06 edges for the channel, and dielectric-dependent PBE0 edges for the vibrating glass. The channel is two mirrored halves, whose backs are capped with hydrogen and face each other across a gap.", "check_against_measurements": {"summary": "Barriers for holes were compared with 18 photoemission values from three groups, mostly of simple oxides on GaN. A change of insulator within one group's values was 0.63 eV off, against 1.03 eV for predicting no change, but among the metal oxides alone it was hardly better than predicting no change. Barriers for electrons failed the same check (1.6 eV off, no better than no change), and oxynitrides, the interface's own dipole and the other properties are unchecked.", "properties": {"barrier for holes": {"bar": "missed, with an error in a change of 0.63 eV, where 0.5 was allowed and predicting no change gives 1.03", "least_change_taken_as_resolved": "0.65 eV"}}, "failed": {"barrier for electrons": "an error in a change of 1.63 eV, against a bar of 0.50 and 1.60 for predicting no change"}}, "known_limit": "Against 12 measured cases on GaN and SiC, ten of this method's conduction edges were within about 0.8 eV, as often high as low. MgO's was about 3 eV too low, and that of an oxide of Al and Ti 1.5 eV too high. So a change in the barrier for electrons between insulators was no better than predicting none.", "caveats": ["By our own rule, a cell is partly crystallised if its cations' strongest Bragg peak is over half a perfect crystal's. Glassy ones have 0.15 to 0.4 of it, and some lie between.", "The hybrid's gaps of these glasses can miss those of real films by about 2 eV either way. Silica's is 9.9 eV against a measured 8.9 (Afanas'ev and Stesmans, 2000), and MgO's barriers on GaN are 2.3 eV for holes and 0.1 for electrons, against a measured 1.2 and 2.8 (Supardan and colleagues, 2019)."], "quench_ps": 13.8, "partly_crystallised": false, "strongest_bragg_peak_of_the_cations": 0.429, "barriers_ev": {"electrons": 0.764, "holes": 1.278}, "r2scan_gap_at_one_k_point_ev": 1.897, "largest_force_left_ev_angstrom": 0.185, "structure_from_learned_potential": {"lattice_angstrom": [[9.567, 5.524, 0.0], [-9.567, 5.524, 0.0], [0.0, 0.0, 54.742]], "sites_fractional": [["Ga", 0.0062, 0.5007, 0.5143], ["Ga", 0.1683, 0.8344, 0.5118], ["Ga", 0.005, 0.9978, 0.511], ["Ga", 0.1629, 0.33, 0.5027], ["Ga", 0.3373, 0.6731, 0.5137], ["Ga", 0.3361, 0.1682, 0.515], ["Ga", 0.5051, 0.4961, 0.5131], ["Ga", 0.6683, 0.834, 0.5116], ["Ga", 0.5042, 0.0048, 0.5135], ["Ga", 0.6757, 0.3353, 0.5144], ["Ga", 0.844, 0.675, 0.5129], ["Ga", 0.8385, 0.1676, 0.5136], ["N", 0.1705, 0.6679, 0.5011], ["N", 0.3349, 0.0028, 0.5013], ["N", 0.1702, 0.1662, 0.5001], ["N", 0.335, 0.5, 0.5017], ["N", 0.5016, 0.835, 0.5007], ["N", 0.5043, 0.3307, 0.5014], ["N", 0.6702, 0.665, 0.5015], ["N", 0.8381, 0.0001, 0.5006], ["N", 0.6731, 0.1685, 0.5013], ["N", 0.8413, 0.5056, 0.5018], ["N", 0.0044, 0.8342, 0.499], ["N", 0.9989, 0.3351, 0.4993], ["Ga", 0.1667, 0.6665, 0.4656], ["Ga", 0.3338, 0.0004, 0.4657], ["Ga", 0.1677, 0.1633, 0.464], ["Ga", 0.3371, 0.5037, 0.4646], ["Ga", 0.5001, 0.8343, 0.4653], ["Ga", 0.5008, 0.3322, 0.4659], ["Ga", 0.668, 0.6666, 0.4655], ["Ga", 0.8338, 0.0004, 0.4652], ["Ga", 0.6671, 0.167, 0.4658], ["Ga", 0.8341, 0.5007, 0.466], ["Ga", 0.0001, 0.8324, 0.4643], ["Ga", 0.9961, 0.3337, 0.4639], ["N", 0.0, 0.5, 0.4534], ["N", 0.1667, 0.8333, 0.4534], ["N", 0.0, 0.0, 0.4534], ["N", 0.1667, 0.3333, 0.4534], ["N", 0.3333, 0.6667, 0.4534], ["N", 0.3333, 0.1667, 0.4534], ["N", 0.5, 0.5, 0.4534], ["N", 0.6667, 0.8333, 0.4534], ["N", 0.5, 0.0, 0.4534], ["N", 0.6667, 0.3333, 0.4534], ["N", 0.8333, 0.6667, 0.4534], ["N", 0.8333, 0.1667, 0.4534], ["Ga", 0.0, 0.5, 0.4177], ["Ga", 0.1667, 0.8333, 0.4177], ["Ga", 0.0, 0.0, 0.4177], ["Ga", 0.1667, 0.3333, 0.4177], ["Ga", 0.3333, 0.6667, 0.4177], ["Ga", 0.3333, 0.1667, 0.4177], ["Ga", 0.5, 0.5, 0.4177], ["Ga", 0.6667, 0.8333, 0.4177], ["Ga", 0.5, 0.0, 0.4177], ["Ga", 0.6667, 0.3333, 0.4177], ["Ga", 0.8333, 0.6667, 0.4177], ["Ga", 0.8333, 0.1667, 0.4177], ["N", 0.1667, 0.6667, 0.406], ["N", 0.3333, 1.0, 0.406], ["N", 0.1667, 0.1667, 0.406], ["N", 0.3333, 0.5, 0.406], ["N", 0.5, 0.8333, 0.406], ["N", 0.5, 0.3333, 0.406], ["N", 0.6667, 0.6667, 0.406], ["N", 0.8333, 1.0, 0.406], ["N", 0.6667, 0.1667, 0.406], ["N", 0.8333, 0.5, 0.406], ["N", 0.0, 0.8333, 0.406], ["N", 1.0, 0.3333, 0.406], ["Ga", 0.1667, 0.6667, 0.3702], ["Ga", 0.3333, 1.0, 0.3702], ["Ga", 0.1667, 0.1667, 0.3702], ["Ga", 0.3333, 0.5, 0.3702], ["Ga", 0.5, 0.8333, 0.3702], ["Ga", 0.5, 0.3333, 0.3702], ["Ga", 0.6667, 0.6667, 0.3702], ["Ga", 0.8333, 1.0, 0.3702], ["Ga", 0.6667, 0.1667, 0.3702], ["Ga", 0.8333, 0.5, 0.3702], ["Ga", 0.0, 0.8333, 0.3702], ["Ga", 1.0, 0.3333, 0.3702], ["N", 0.0, 0.5, 0.3585], ["N", 0.1667, 0.8333, 0.3585], ["N", 0.0, 0.0, 0.3585], ["N", 0.1667, 0.3333, 0.3585], ["N", 0.3333, 0.6667, 0.3585], ["N", 0.3333, 0.1667, 0.3585], ["N", 0.5, 0.5, 0.3585], ["N", 0.6667, 0.8333, 0.3585], ["N", 0.5, 0.0, 0.3585], ["N", 0.6667, 0.3333, 0.3585], ["N", 0.8333, 0.6667, 0.3585], ["N", 0.8333, 0.1667, 0.3585], ["Ga", 0.0, 0.5, 0.3228], ["Ga", 0.1667, 0.8333, 0.3228], ["Ga", 0.0, 0.0, 0.3228], ["Ga", 0.1667, 0.3333, 0.3228], ["Ga", 0.3333, 0.6667, 0.3228], ["Ga", 0.3333, 0.1667, 0.3228], ["Ga", 0.5, 0.5, 0.3228], ["Ga", 0.6667, 0.8333, 0.3228], ["Ga", 0.5, 0.0, 0.3228], ["Ga", 0.6667, 0.3333, 0.3228], ["Ga", 0.8333, 0.6667, 0.3228], ["Ga", 0.8333, 0.1667, 0.3228], ["N", 0.1667, 0.6667, 0.3111], ["N", 0.3333, 1.0, 0.3111], ["N", 0.1667, 0.1667, 0.3111], ["N", 0.3333, 0.5, 0.3111], ["N", 0.5, 0.8333, 0.3111], ["N", 0.5, 0.3333, 0.3111], ["N", 0.6667, 0.6667, 0.3111], ["N", 0.8333, 1.0, 0.3111], ["N", 0.6667, 0.1667, 0.3111], ["N", 0.8333, 0.5, 0.3111], ["N", 0.0, 0.8333, 0.3111], ["N", 1.0, 0.3333, 0.3111], ["H", 0.3333, 1.0, 0.2924], ["H", 0.1667, 0.1667, 0.2924], ["H", 0.3333, 0.5, 0.2924], ["H", 0.5, 0.8333, 0.2924], ["H", 0.6667, 0.6667, 0.2924], ["H", 0.6667, 0.1667, 0.2924], ["H", 0.8333, 0.5, 0.2924], ["H", 0.0, 0.8333, 0.2924], ["H", 1.0, 0.3333, 0.2924], ["Ga", 0.9949, 0.5103, 0.0015], ["Ga", 0.1483, 0.814, 0.0017], ["Ga", 0.003, 0.0029, 0.9984], ["Ga", 0.1659, 0.3376, 0.0006], ["Ga", 0.332, 0.6702, 0.9976], ["Ga", 0.3397, 0.1655, 0.9977], ["Ga", 0.504, 0.4959, 0.9973], ["Ga", 0.6637, 0.8289, 0.9962], ["Ga", 0.498, 0.9967, 0.0062], ["Ga", 0.6705, 0.3322, 0.9999], ["Ga", 0.8481, 0.6661, 0.001], ["Ga", 0.8294, 0.1621, 0.9987], ["N", 0.1704, 0.6628, 0.0133], ["N", 0.3243, 0.9894, 0.0103], ["N", 0.1717, 0.1701, 0.0105], ["N", 0.3382, 0.505, 0.0102], ["N", 0.5009, 0.8303, 0.0113], ["N", 0.5014, 0.3298, 0.0114], ["N", 0.6734, 0.6661, 0.0092], ["N", 0.8318, 0.9949, 0.0107], ["N", 0.6642, 0.163, 0.0126], ["N", 0.828, 0.4964, 0.0142], ["N", 0.0002, 0.8404, 0.0131], ["N", 0.9953, 0.3366, 0.0104], ["Ga", 0.168, 0.6659, 0.0482], ["Ga", 0.3306, 0.9994, 0.0476], ["Ga", 0.1672, 0.1666, 0.0465], ["Ga", 0.3348, 0.5011, 0.0464], ["Ga", 0.5005, 0.8306, 0.0475], ["Ga", 0.5003, 0.3335, 0.0467], ["Ga", 0.6675, 0.6666, 0.046], ["Ga", 0.8329, 0.9983, 0.0463], ["Ga", 0.6685, 0.1683, 0.0481], ["Ga", 0.8325, 0.4996, 0.0487], ["Ga", 0.9993, 0.8348, 0.0481], ["Ga", 0.9991, 0.3336, 0.0469], ["N", 0.0, 0.5, 0.0591], ["N", 0.1667, 0.8333, 0.0591], ["N", 0.0, 0.0, 0.0591], ["N", 0.1667, 0.3333, 0.0591], ["N", 0.3333, 0.6667, 0.0591], ["N", 0.3333, 0.1667, 0.0591], ["N", 0.5, 0.5, 0.0591], ["N", 0.6667, 0.8333, 0.0591], ["N", 0.5, 0.0, 0.0591], ["N", 0.6667, 0.3333, 0.0591], ["N", 0.8333, 0.6667, 0.0591], ["N", 0.8333, 0.1667, 0.0591], ["Ga", 0.0, 0.5, 0.0949], ["Ga", 0.1667, 0.8333, 0.0949], ["Ga", 0.0, 0.0, 0.0949], ["Ga", 0.1667, 0.3333, 0.0949], ["Ga", 0.3333, 0.6667, 0.0949], ["Ga", 0.3333, 0.1667, 0.0949], ["Ga", 0.5, 0.5, 0.0949], ["Ga", 0.6667, 0.8333, 0.0949], ["Ga", 0.5, 0.0, 0.0949], ["Ga", 0.6667, 0.3333, 0.0949], ["Ga", 0.8333, 0.6667, 0.0949], ["Ga", 0.8333, 0.1667, 0.0949], ["N", 0.1667, 0.6667, 0.1066], ["N", 0.3333, 1.0, 0.1066], ["N", 0.1667, 0.1667, 0.1066], ["N", 0.3333, 0.5, 0.1066], ["N", 0.5, 0.8333, 0.1066], ["N", 0.5, 0.3333, 0.1066], ["N", 0.6667, 0.6667, 0.1066], ["N", 0.8333, 1.0, 0.1066], ["N", 0.6667, 0.1667, 0.1066], ["N", 0.8333, 0.5, 0.1066], ["N", 0.0, 0.8333, 0.1066], ["N", 1.0, 0.3333, 0.1066], ["Ga", 0.1667, 0.6667, 0.1423], ["Ga", 0.3333, 1.0, 0.1423], ["Ga", 0.1667, 0.1667, 0.1423], ["Ga", 0.3333, 0.5, 0.1423], ["Ga", 0.5, 0.8333, 0.1423], ["Ga", 0.5, 0.3333, 0.1423], ["Ga", 0.6667, 0.6667, 0.1423], ["Ga", 0.8333, 1.0, 0.1423], ["Ga", 0.6667, 0.1667, 0.1423], ["Ga", 0.8333, 0.5, 0.1423], ["Ga", 0.0, 0.8333, 0.1423], ["Ga", 1.0, 0.3333, 0.1423], ["N", 0.0, 0.5, 0.154], ["N", 0.1667, 0.8333, 0.154], ["N", 0.0, 0.0, 0.154], ["N", 0.1667, 0.3333, 0.154], ["N", 0.3333, 0.6667, 0.154], ["N", 0.3333, 0.1667, 0.154], ["N", 0.5, 0.5, 0.154], ["N", 0.6667, 0.8333, 0.154], ["N", 0.5, 0.0, 0.154], ["N", 0.6667, 0.3333, 0.154], ["N", 0.8333, 0.6667, 0.154], ["N", 0.8333, 0.1667, 0.154], ["Ga", 0.0, 0.5, 0.1898], ["Ga", 0.1667, 0.8333, 0.1898], ["Ga", 0.0, 0.0, 0.1898], ["Ga", 0.1667, 0.3333, 0.1898], ["Ga", 0.3333, 0.6667, 0.1898], ["Ga", 0.3333, 0.1667, 0.1898], ["Ga", 0.5, 0.5, 0.1898], ["Ga", 0.6667, 0.8333, 0.1898], ["Ga", 0.5, 0.0, 0.1898], ["Ga", 0.6667, 0.3333, 0.1898], ["Ga", 0.8333, 0.6667, 0.1898], ["Ga", 0.8333, 0.1667, 0.1898], ["N", 0.1667, 0.6667, 0.2015], ["N", 0.3333, 1.0, 0.2015], ["N", 0.1667, 0.1667, 0.2015], ["N", 0.3333, 0.5, 0.2015], ["N", 0.5, 0.8333, 0.2015], ["N", 0.5, 0.3333, 0.2015], ["N", 0.6667, 0.6667, 0.2015], ["N", 0.8333, 1.0, 0.2015], ["N", 0.6667, 0.1667, 0.2015], ["N", 0.8333, 0.5, 0.2015], ["N", 0.0, 0.8333, 0.2015], ["N", 1.0, 0.3333, 0.2015], ["H", 0.3333, 1.0, 0.2201], ["H", 0.1667, 0.1667, 0.2201], ["H", 0.3333, 0.5, 0.2201], ["H", 0.5, 0.8333, 0.2201], ["H", 0.6667, 0.6667, 0.2201], ["H", 0.6667, 0.1667, 0.2201], ["H", 0.8333, 0.5, 0.2201], ["H", 0.0, 0.8333, 0.2201], ["H", 1.0, 0.3333, 0.2201], ["O", 0.9961, 0.5185, 0.5973], ["B", 0.0186, 0.7913, 0.7274], ["Ca", 0.1563, 0.3374, 0.627], ["O", 0.1381, 0.1146, 0.6281], ["Ca", 0.8537, 0.4769, 0.8903], ["Ca", 0.9211, 0.2688, 0.6717], ["O", 0.6444, 0.9002, 0.6336], ["Ca", 0.4192, 0.5925, 0.9442], ["O", 0.6992, 0.355, 0.547], ["O", 0.1681, 0.1999, 0.7922], ["O", 0.8953, 0.7302, 0.6338], ["O", 0.6853, 0.3328, 0.9135], ["O", 0.9075, 0.9773, 0.6726], ["O", 0.892, 0.4536, 0.7552], ["O", 0.1592, 0.3382, 0.6719], ["O", 0.6542, 0.3481, 0.6345], ["O", 0.8043, 0.1252, 0.9669], ["O", 0.4023, 0.1851, 0.7517], ["B", 0.7204, 0.9777, 0.8347], ["O", 0.0246, 0.4884, 0.547], ["Ca", 0.5244, 0.8952, 0.9349], ["Ca", 0.9272, 0.7702, 0.674], ["O", 0.6714, 0.8369, 0.5448], ["Ca", 0.6606, 0.084, 0.7129], ["Ca", 0.8064, 0.2664, 0.9386], ["Ca", 0.3295, 0.9891, 0.5695], ["B", 0.0259, 0.8531, 0.5549], ["Ca", 0.1674, 0.6656, 0.572], ["Ca", 0.1665, 0.0987, 0.7557], ["O", 0.6555, 0.1363, 0.6713], ["Ca", 0.1112, 0.6398, 0.7512], ["O", 0.1466, 0.3152, 0.5848], ["Ca", 0.6815, 0.1499, 0.6298], ["Ca", 0.6616, 0.8465, 0.6734], ["Ca", 0.3532, 0.5474, 0.7535], ["O", 0.8894, 0.0378, 0.7624], ["Ca", 0.9482, 0.3167, 0.5777], ["Ca", 0.8861, 0.5121, 0.6308], ["O", 0.1623, 0.3304, 0.967], ["O", 0.6782, 0.517, 0.5908], ["O", 0.905, 0.8049, 0.7215], ["Ca", 0.8882, 0.4535, 0.7147], ["O", 0.1975, 0.5711, 0.721], ["O", 0.9369, 0.3425, 0.8757], ["O", 0.0318, 0.6933, 0.7135], ["Ca", 0.1456, 0.3498, 0.7147], ["O", 0.4298, 0.5031, 0.7185], ["O", 0.4083, 0.7693, 0.7578], ["Ca", 0.4387, 0.7232, 0.8697], ["O", 0.5048, 0.4827, 0.9644], ["O", 0.0306, 0.9793, 0.5441], ["Ca", 0.1169, 0.8789, 0.6226], ["O", 0.7238, 0.3488, 0.9686], ["Ca", 0.5097, 0.8479, 0.5674], ["O", 0.3361, 0.6622, 0.5474], ["B", 0.1364, 0.3764, 0.945], ["O", 0.9031, 0.2414, 0.7146], ["O", 0.3147, 0.6979, 0.9648], ["Ca", 0.903, 0.0074, 0.7199], ["O", 0.0488, 0.8787, 0.5809], ["Ca", 0.7693, 0.1149, 0.8791], ["Ca", 0.8559, 0.5329, 0.5683], ["Ca", 0.3899, 0.9772, 0.7494], ["Ca", 0.1783, 0.1311, 0.5825], ["O", 0.5998, 0.7535, 0.5992], ["O", 0.0273, 0.3032, 0.7986], ["Ca", 0.9344, 0.0576, 0.8038], ["Ca", 0.6415, 0.316, 0.7561], ["O", 0.911, 0.2309, 0.6309], ["Ca", 0.1572, 0.6624, 0.6829], ["O", 0.0499, 0.6218, 0.9065], ["O", 0.6623, 0.873, 0.7141], ["O", 0.0001, 0.6665, 0.9791], ["O", 0.1581, 0.3511, 0.7614], ["Ca", 0.6603, 0.6588, 0.5657], ["O", 0.6248, 0.809, 0.9629], ["Ca", 0.4059, 0.7077, 0.6272], ["Ca", 0.4057, 0.2755, 0.7155], ["Ca", 0.3982, 0.5069, 0.6732], ["O", 0.4228, 0.9537, 0.7109], ["O", 0.4944, 0.0051, 0.5463], ["O", 0.6578, 0.3999, 0.7162], ["Ca", 0.8583, 0.9933, 0.5621], ["O", 0.216, 0.3717, 0.9259], ["Ca", 0.0573, 0.3553, 0.8425], ["Ca", 0.6688, 0.6218, 0.7141], ["O", 0.0184, 0.9963, 0.965], ["B", 0.1251, 0.29, 0.7849], ["O", 0.1572, 0.1511, 0.7158], ["O", 0.3785, 0.1514, 0.5975], ["B", 0.6625, 0.8858, 0.609], ["O", 0.6583, 0.633, 0.6737], ["O", 0.7314, 0.0396, 0.9172], ["O", 0.4183, 0.7128, 0.9101], ["Ca", 0.6478, 0.9259, 0.7698], ["O", 0.3422, 0.8153, 0.5971], ["O", 0.6984, 0.9347, 0.8104], ["Ca", 0.6516, 0.3484, 0.6744], ["O", 0.1375, 0.8252, 0.5455], ["O", 0.8888, 0.1771, 0.5451], ["Ca", 0.1069, 0.6498, 0.9443], ["Ca", 0.4168, 0.2726, 0.6308], ["O", 0.3937, 0.7163, 0.67], ["O", 0.4011, 0.4869, 0.6319], ["Ca", 0.5223, 0.3212, 0.5695], ["Ca", 0.1519, 0.4964, 0.8967], ["O", 0.4876, 0.4851, 0.5465], ["Ca", 0.657, 0.599, 0.6266], ["O", 0.1682, 0.8617, 0.663], ["O", 0.6212, 0.9243, 0.8528], ["O", 0.4032, 0.2208, 0.6733], ["Ca", 0.9, 0.2541, 0.7596], ["O", 0.8813, 0.7241, 0.5472], ["Ca", 0.2005, 0.172, 0.9478], ["O", 0.0447, 0.4221, 0.9421], ["O", 0.8571, 0.085, 0.8411], ["O", 0.6455, 0.1159, 0.7546], ["Ca", 0.4233, 0.7525, 0.7143], ["Ca", 0.8266, 0.9708, 0.9467], ["Ca", 0.1553, 0.1237, 0.6739], ["Ca", 0.9079, 0.0215, 0.6327], ["O", 0.3688, 0.1602, 0.9647], ["O", 0.1138, 0.8582, 0.7463], ["O", 0.9261, 0.4828, 0.6721], ["O", 0.3217, 0.175, 0.548], ["Ca", 0.3969, 0.0041, 0.6742], ["Ca", 0.274, 0.4407, 0.554], ["O", 0.248, 0.5293, 0.8591], ["Ca", 0.5636, 0.3421, 0.9455], ["O", 0.7405, 0.0037, 0.5955]]}, "structure_after_r2scan": {"lattice_angstrom": [[9.567, 5.524, 0.0], [-9.567, 5.524, 0.0], [0.0, 0.0, 54.742]], "sites_fractional": [["Ga", 0.0015, 0.5013, 0.514], ["Ga", 0.165, 0.8345, 0.5118], ["Ga", 0.0029, 0.9979, 0.511], ["Ga", 0.1619, 0.331, 0.5036], ["Ga", 0.3321, 0.6702, 0.5139], ["Ga", 0.3329, 0.1703, 0.5155], ["Ga", 0.5053, 0.4987, 0.5143], ["Ga", 0.6639, 0.8325, 0.512], ["Ga", 0.4994, 0.0042, 0.5142], ["Ga", 0.6707, 0.3339, 0.5151], ["Ga", 0.8394, 0.6755, 0.5127], ["Ga", 0.8326, 0.1669, 0.5133], ["N", 0.167, 0.6678, 0.5011], ["N", 0.3316, 0.004, 0.5017], ["N", 0.1675, 0.1664, 0.5002], ["N", 0.3344, 0.5002, 0.5021], ["N", 0.4974, 0.8345, 0.5011], ["N", 0.5016, 0.3324, 0.502], ["N", 0.6674, 0.6656, 0.5013], ["N", 0.8351, 0.9999, 0.501], ["N", 0.6676, 0.1677, 0.5014], ["N", 0.8359, 0.5046, 0.502], ["N", 0.0015, 0.8342, 0.499], ["N", 0.9969, 0.335, 0.4999], ["Ga", 0.1665, 0.6668, 0.4656], ["Ga", 0.3336, 0.0009, 0.4659], ["Ga", 0.1675, 0.1637, 0.4642], ["Ga", 0.337, 0.5035, 0.4649], ["Ga", 0.4996, 0.8344, 0.4656], ["Ga", 0.5006, 0.3327, 0.4663], ["Ga", 0.6673, 0.6665, 0.4655], ["Ga", 0.8333, 0.0001, 0.4654], ["Ga", 0.666, 0.1669, 0.4659], ["Ga", 0.833, 0.5004, 0.4661], ["Ga", 0.9999, 0.8324, 0.4643], ["Ga", 0.9962, 0.3336, 0.4642], ["N", 0.0, 0.5, 0.4534], ["N", 0.1667, 0.8333, 0.4534], ["N", 0.0, 0.0, 0.4534], ["N", 0.1667, 0.3333, 0.4534], ["N", 0.3333, 0.6667, 0.4534], ["N", 0.3333, 0.1667, 0.4534], ["N", 0.5, 0.5, 0.4534], ["N", 0.6667, 0.8333, 0.4534], ["N", 0.5, 0.0, 0.4534], ["N", 0.6667, 0.3333, 0.4534], ["N", 0.8333, 0.6667, 0.4534], ["N", 0.8333, 0.1667, 0.4534], ["Ga", 0.0, 0.5, 0.4177], ["Ga", 0.1667, 0.8333, 0.4177], ["Ga", 0.0, 0.0, 0.4177], ["Ga", 0.1667, 0.3333, 0.4177], ["Ga", 0.3333, 0.6667, 0.4177], ["Ga", 0.3333, 0.1667, 0.4177], ["Ga", 0.5, 0.5, 0.4177], ["Ga", 0.6667, 0.8333, 0.4177], ["Ga", 0.5, 0.0, 0.4177], ["Ga", 0.6667, 0.3333, 0.4177], ["Ga", 0.8333, 0.6667, 0.4177], ["Ga", 0.8333, 0.1667, 0.4177], ["N", 0.1667, 0.6667, 0.406], ["N", 0.3333, 1.0, 0.406], ["N", 0.1667, 0.1667, 0.406], ["N", 0.3333, 0.5, 0.406], ["N", 0.5, 0.8333, 0.406], ["N", 0.5, 0.3333, 0.406], ["N", 0.6667, 0.6667, 0.406], ["N", 0.8333, 1.0, 0.406], ["N", 0.6667, 0.1667, 0.406], ["N", 0.8333, 0.5, 0.406], ["N", 0.0, 0.8333, 0.406], ["N", 1.0, 0.3333, 0.406], ["Ga", 0.1667, 0.6667, 0.3702], ["Ga", 0.3333, 1.0, 0.3702], ["Ga", 0.1667, 0.1667, 0.3702], ["Ga", 0.3333, 0.5, 0.3702], ["Ga", 0.5, 0.8333, 0.3702], ["Ga", 0.5, 0.3333, 0.3702], ["Ga", 0.6667, 0.6667, 0.3702], ["Ga", 0.8333, 1.0, 0.3702], ["Ga", 0.6667, 0.1667, 0.3702], ["Ga", 0.8333, 0.5, 0.3702], ["Ga", 0.0, 0.8333, 0.3702], ["Ga", 1.0, 0.3333, 0.3702], ["N", 0.0, 0.5, 0.3585], ["N", 0.1667, 0.8333, 0.3585], ["N", 0.0, 0.0, 0.3585], ["N", 0.1667, 0.3333, 0.3585], ["N", 0.3333, 0.6667, 0.3585], ["N", 0.3333, 0.1667, 0.3585], ["N", 0.5, 0.5, 0.3585], ["N", 0.6667, 0.8333, 0.3585], ["N", 0.5, 0.0, 0.3585], ["N", 0.6667, 0.3333, 0.3585], ["N", 0.8333, 0.6667, 0.3585], ["N", 0.8333, 0.1667, 0.3585], ["Ga", 0.0, 0.5, 0.3228], ["Ga", 0.1667, 0.8333, 0.3228], ["Ga", 0.0, 0.0, 0.3228], ["Ga", 0.1667, 0.3333, 0.3228], ["Ga", 0.3333, 0.6667, 0.3228], ["Ga", 0.3333, 0.1667, 0.3228], ["Ga", 0.5, 0.5, 0.3228], ["Ga", 0.6667, 0.8333, 0.3228], ["Ga", 0.5, 0.0, 0.3228], ["Ga", 0.6667, 0.3333, 0.3228], ["Ga", 0.8333, 0.6667, 0.3228], ["Ga", 0.8333, 0.1667, 0.3228], ["N", 0.1667, 0.6667, 0.3111], ["N", 0.3333, 1.0, 0.3111], ["N", 0.1667, 0.1667, 0.3111], ["N", 0.3333, 0.5, 0.3111], ["N", 0.5, 0.8333, 0.3111], ["N", 0.5, 0.3333, 0.3111], ["N", 0.6667, 0.6667, 0.3111], ["N", 0.8333, 1.0, 0.3111], ["N", 0.6667, 0.1667, 0.3111], ["N", 0.8333, 0.5, 0.3111], ["N", 0.0, 0.8333, 0.3111], ["N", 1.0, 0.3333, 0.3111], ["H", 0.3333, 1.0, 0.2924], ["H", 0.1667, 0.1667, 0.2924], ["H", 0.3333, 0.5, 0.2924], ["H", 0.5, 0.8333, 0.2924], ["H", 0.6667, 0.6667, 0.2924], ["H", 0.6667, 0.1667, 0.2924], ["H", 0.8333, 0.5, 0.2924], ["H", 0.0, 0.8333, 0.2924], ["H", 1.0, 0.3333, 0.2924], ["Ga", 0.998, 0.5124, 0.0014], ["Ga", 0.1492, 0.8147, 0.0013], ["Ga", 0.9966, 0.9968, 0.999], ["Ga", 0.1652, 0.3336, 0.9996], ["Ga", 0.3319, 0.6728, 0.9991], ["Ga", 0.3363, 0.165, 0.9978], ["Ga", 0.5021, 0.4991, 0.9968], ["Ga", 0.6663, 0.8329, 0.997], ["Ga", 0.4984, 0.9967, 0.006], ["Ga", 0.6688, 0.3325, 0.9996], ["Ga", 0.8483, 0.6662, 0.0007], ["Ga", 0.8347, 0.1671, 0.9986], ["N", 0.1698, 0.6649, 0.0139], ["N", 0.3252, 0.9906, 0.0103], ["N", 0.1677, 0.1667, 0.0104], ["N", 0.3349, 0.5032, 0.0099], ["N", 0.5011, 0.831, 0.0121], ["N", 0.4997, 0.3317, 0.0109], ["N", 0.6734, 0.6666, 0.009], ["N", 0.8316, 0.999, 0.0112], ["N", 0.6662, 0.1642, 0.0118], ["N", 0.8287, 0.4958, 0.0136], ["N", 0.9999, 0.8376, 0.0134], ["N", 0.0004, 0.3402, 0.0104], ["Ga", 0.1675, 0.6662, 0.0485], ["Ga", 0.3304, 0.9992, 0.0474], ["Ga", 0.1666, 0.1663, 0.0465], ["Ga", 0.3339, 0.5004, 0.0462], ["Ga", 0.5005, 0.8311, 0.0478], ["Ga", 0.5, 0.3339, 0.0464], ["Ga", 0.6676, 0.6665, 0.0459], ["Ga", 0.8328, 0.9992, 0.0465], ["Ga", 0.6689, 0.1684, 0.0477], ["Ga", 0.8325, 0.4996, 0.0483], ["Ga", 0.9993, 0.8343, 0.0482], ["Ga", 0.0003, 0.3345, 0.0467], ["N", 0.0, 0.5, 0.0591], ["N", 0.1667, 0.8333, 0.0591], ["N", 0.0, 0.0, 0.0591], ["N", 0.1667, 0.3333, 0.0591], ["N", 0.3333, 0.6667, 0.0591], ["N", 0.3333, 0.1667, 0.0591], ["N", 0.5, 0.5, 0.0591], ["N", 0.6667, 0.8333, 0.0591], ["N", 0.5, 0.0, 0.0591], ["N", 0.6667, 0.3333, 0.0591], ["N", 0.8333, 0.6667, 0.0591], ["N", 0.8333, 0.1667, 0.0591], ["Ga", 0.0, 0.5, 0.0949], ["Ga", 0.1667, 0.8333, 0.0949], ["Ga", 0.0, 0.0, 0.0949], ["Ga", 0.1667, 0.3333, 0.0949], ["Ga", 0.3333, 0.6667, 0.0949], ["Ga", 0.3333, 0.1667, 0.0949], ["Ga", 0.5, 0.5, 0.0949], ["Ga", 0.6667, 0.8333, 0.0949], ["Ga", 0.5, 0.0, 0.0949], ["Ga", 0.6667, 0.3333, 0.0949], ["Ga", 0.8333, 0.6667, 0.0949], ["Ga", 0.8333, 0.1667, 0.0949], ["N", 0.1667, 0.6667, 0.1066], ["N", 0.3333, 1.0, 0.1066], ["N", 0.1667, 0.1667, 0.1066], ["N", 0.3333, 0.5, 0.1066], ["N", 0.5, 0.8333, 0.1066], ["N", 0.5, 0.3333, 0.1066], ["N", 0.6667, 0.6667, 0.1066], ["N", 0.8333, 1.0, 0.1066], ["N", 0.6667, 0.1667, 0.1066], ["N", 0.8333, 0.5, 0.1066], ["N", 0.0, 0.8333, 0.1066], ["N", 1.0, 0.3333, 0.1066], ["Ga", 0.1667, 0.6667, 0.1423], ["Ga", 0.3333, 1.0, 0.1423], ["Ga", 0.1667, 0.1667, 0.1423], ["Ga", 0.3333, 0.5, 0.1423], ["Ga", 0.5, 0.8333, 0.1423], ["Ga", 0.5, 0.3333, 0.1423], ["Ga", 0.6667, 0.6667, 0.1423], ["Ga", 0.8333, 1.0, 0.1423], ["Ga", 0.6667, 0.1667, 0.1423], ["Ga", 0.8333, 0.5, 0.1423], ["Ga", 0.0, 0.8333, 0.1423], ["Ga", 1.0, 0.3333, 0.1423], ["N", 0.0, 0.5, 0.154], ["N", 0.1667, 0.8333, 0.154], ["N", 0.0, 0.0, 0.154], ["N", 0.1667, 0.3333, 0.154], ["N", 0.3333, 0.6667, 0.154], ["N", 0.3333, 0.1667, 0.154], ["N", 0.5, 0.5, 0.154], ["N", 0.6667, 0.8333, 0.154], ["N", 0.5, 0.0, 0.154], ["N", 0.6667, 0.3333, 0.154], ["N", 0.8333, 0.6667, 0.154], ["N", 0.8333, 0.1667, 0.154], ["Ga", 0.0, 0.5, 0.1898], ["Ga", 0.1667, 0.8333, 0.1898], ["Ga", 0.0, 0.0, 0.1898], ["Ga", 0.1667, 0.3333, 0.1898], ["Ga", 0.3333, 0.6667, 0.1898], ["Ga", 0.3333, 0.1667, 0.1898], ["Ga", 0.5, 0.5, 0.1898], ["Ga", 0.6667, 0.8333, 0.1898], ["Ga", 0.5, 0.0, 0.1898], ["Ga", 0.6667, 0.3333, 0.1898], ["Ga", 0.8333, 0.6667, 0.1898], ["Ga", 0.8333, 0.1667, 0.1898], ["N", 0.1667, 0.6667, 0.2015], ["N", 0.3333, 1.0, 0.2015], ["N", 0.1667, 0.1667, 0.2015], ["N", 0.3333, 0.5, 0.2015], ["N", 0.5, 0.8333, 0.2015], ["N", 0.5, 0.3333, 0.2015], ["N", 0.6667, 0.6667, 0.2015], ["N", 0.8333, 1.0, 0.2015], ["N", 0.6667, 0.1667, 0.2015], ["N", 0.8333, 0.5, 0.2015], ["N", 0.0, 0.8333, 0.2015], ["N", 1.0, 0.3333, 0.2015], ["H", 0.3333, 1.0, 0.2201], ["H", 0.1667, 0.1667, 0.2201], ["H", 0.3333, 0.5, 0.2201], ["H", 0.5, 0.8333, 0.2201], ["H", 0.6667, 0.6667, 0.2201], ["H", 0.6667, 0.1667, 0.2201], ["H", 0.8333, 0.5, 0.2201], ["H", 0.0, 0.8333, 0.2201], ["H", 1.0, 0.3333, 0.2201], ["O", 0.9808, 0.5204, 0.5986], ["B", 0.9504, 0.7798, 0.7274], ["Ca", 0.0978, 0.3243, 0.6264], ["O", 0.0858, 0.101, 0.6279], ["Ca", 0.8001, 0.4579, 0.889], ["Ca", 0.8522, 0.2518, 0.6707], ["O", 0.5921, 0.876, 0.6316], ["Ca", 0.3339, 0.5362, 0.9473], ["O", 0.6866, 0.3482, 0.548], ["O", 0.083, 0.1621, 0.7948], ["O", 0.8316, 0.7152, 0.6345], ["O", 0.6427, 0.315, 0.913], ["O", 0.8422, 0.9656, 0.673], ["O", 0.8269, 0.4404, 0.7558], ["O", 0.0897, 0.3198, 0.6713], ["O", 0.5887, 0.3412, 0.6357], ["O", 0.8498, 0.1689, 0.9661], ["O", 0.3367, 0.177, 0.7525], ["B", 0.6368, 0.9454, 0.8364], ["O", 0.0089, 0.4919, 0.547], ["Ca", 0.4924, 0.8519, 0.9377], ["Ca", 0.8571, 0.7544, 0.6745], ["O", 0.661, 0.8305, 0.545], ["Ca", 0.5927, 0.0691, 0.7135], ["Ca", 0.779, 0.2619, 0.9372], ["Ca", 0.3169, 0.9887, 0.5706], ["B", 0.0166, 0.8509, 0.5547], ["Ca", 0.1531, 0.6664, 0.5721], ["Ca", 0.1019, 0.0899, 0.7566], ["O", 0.5877, 0.1172, 0.6708], ["Ca", 0.0454, 0.6347, 0.7513], ["O", 0.1193, 0.3056, 0.584], ["Ca", 0.6075, 0.1396, 0.6299], ["Ca", 0.5979, 0.8365, 0.673], ["Ca", 0.2673, 0.5266, 0.753], ["O", 0.8041, 0.0161, 0.7633], ["Ca", 0.9284, 0.3208, 0.5758], ["Ca", 0.8247, 0.4986, 0.6275], ["O", 0.1628, 0.3147, 0.965], ["O", 0.6784, 0.5141, 0.5929], ["O", 0.8346, 0.7893, 0.7213], ["Ca", 0.8264, 0.4419, 0.7152], ["O", 0.1221, 0.5501, 0.7219], ["O", 0.8692, 0.3105, 0.8763], ["O", 0.9679, 0.6834, 0.7138], ["Ca", 0.0739, 0.3314, 0.7136], ["O", 0.3574, 0.489, 0.7188], ["O", 0.3263, 0.7523, 0.7579], ["Ca", 0.3595, 0.6832, 0.8725], ["O", 0.4882, 0.4903, 0.9637], ["O", 0.024, 0.9797, 0.5444], ["Ca", 0.049, 0.8641, 0.6236], ["O", 0.7043, 0.345, 0.9675], ["Ca", 0.4934, 0.8365, 0.5669], ["O", 0.3198, 0.6534, 0.5475], ["B", 0.0702, 0.3094, 0.9464], ["O", 0.8337, 0.2259, 0.7146], ["O", 0.3107, 0.7034, 0.9665], ["Ca", 0.8316, 0.9906, 0.7207], ["O", 0.0351, 0.8704, 0.5809], ["Ca", 0.6939, 0.0889, 0.8809], ["Ca", 0.8461, 0.5348, 0.5673], ["Ca", 0.3198, 0.9667, 0.7497], ["Ca", 0.1566, 0.1243, 0.5822], ["O", 0.5285, 0.701, 0.6008], ["O", 0.9518, 0.2769, 0.7999], ["Ca", 0.8481, 0.0285, 0.8045], ["Ca", 0.5763, 0.3055, 0.7563], ["O", 0.8395, 0.2133, 0.6289], ["Ca", 0.0861, 0.648, 0.682], ["O", 0.9926, 0.579, 0.9078], ["O", 0.5909, 0.8557, 0.714], ["O", 0.0035, 0.6662, 0.9785], ["O", 0.0895, 0.3191, 0.7634], ["Ca", 0.6636, 0.6706, 0.5702], ["O", 0.6359, 0.838, 0.9646], ["Ca", 0.3533, 0.6958, 0.6267], ["Ca", 0.3394, 0.265, 0.7161], ["Ca", 0.3307, 0.4934, 0.6735], ["O", 0.3559, 0.941, 0.7116], ["O", 0.4808, 0.9992, 0.547], ["O", 0.5926, 0.3886, 0.7169], ["Ca", 0.8494, 0.9939, 0.5612], ["O", 0.0479, 0.2201, 0.9271], ["Ca", 0.9887, 0.319, 0.8435], ["Ca", 0.5984, 0.6118, 0.7147], ["O", 0.9911, 0.969, 0.9661], ["B", 0.0491, 0.2587, 0.7868], ["O", 0.0881, 0.1365, 0.7164], ["O", 0.3571, 0.1506, 0.5986], ["B", 0.6179, 0.8331, 0.6094], ["O", 0.5912, 0.6201, 0.6741], ["O", 0.6776, 0.0269, 0.9194], ["O", 0.3453, 0.6609, 0.9132], ["Ca", 0.5666, 0.9082, 0.7709], ["O", 0.3298, 0.8202, 0.5957], ["O", 0.6117, 0.9071, 0.8119], ["Ca", 0.59, 0.3365, 0.6753], ["O", 0.1306, 0.8263, 0.5455], ["O", 0.861, 0.1724, 0.5456], ["Ca", 0.098, 0.6435, 0.9425], ["Ca", 0.3466, 0.2505, 0.6328], ["O", 0.3268, 0.7032, 0.67], ["O", 0.3378, 0.4625, 0.6331], ["Ca", 0.5141, 0.3236, 0.5713], ["Ca", 0.0761, 0.4371, 0.8985], ["O", 0.4969, 0.497, 0.548], ["Ca", 0.594, 0.5678, 0.6289], ["O", 0.1018, 0.8488, 0.6637], ["O", 0.541, 0.888, 0.8552], ["O", 0.3377, 0.2048, 0.6747], ["Ca", 0.8323, 0.2389, 0.7602], ["O", 0.8734, 0.7251, 0.5469], ["Ca", 0.1668, 0.1255, 0.9471], ["O", 0.0563, 0.4249, 0.9434], ["O", 0.7745, 0.0524, 0.8424], ["O", 0.5739, 0.1022, 0.7551], ["Ca", 0.3525, 0.7379, 0.7144], ["Ca", 0.8256, 0.9945, 0.9444], ["Ca", 0.0882, 0.1052, 0.6748], ["Ca", 0.8494, 0.0111, 0.6323], ["O", 0.3533, 0.1541, 0.9647], ["O", 0.0438, 0.8487, 0.7465], ["O", 0.8581, 0.4655, 0.672], ["O", 0.3143, 0.1852, 0.5484], ["Ca", 0.3297, 0.9888, 0.6749], ["Ca", 0.2801, 0.4422, 0.5569], ["O", 0.1784, 0.4844, 0.8616], ["Ca", 0.5398, 0.3395, 0.9457], ["O", 0.7309, 0.9219, 0.5957]]}, "definitions": "The barrier for holes is the channel's valence edge less the insulator's, and that for electrons is the insulator's conduction edge less the channel's. By our own rule, the glass's valence edge passes over one filled level for every 20 anions, which in oxides usually puts it 0.2 to 0.7 eV under the highest, and with nitrogen can put it further. Its conduction edge passes over up to as many empty levels that are spread over fewer than ten atoms.", "run_times": ["r²SCAN and HSE06 on the channel's crystal (4 atoms): 11 s on 16 vCPUs (Intel Xeon).", "melt, quench and vibrations of the glass with PET-MAD, 6 runs (115 atoms): 970 to 2,468 s each on 4 vCPUs (AMD EPYC, Intel Xeon).", "r²SCAN relaxation of the glass in the DFT code, 6 runs (115 atoms): 126 to 881 s each on 16 vCPUs (AMD EPYC).", "levels of the glass in the DFT code, once with HSE06 and twice with dielectric-dependent PBE0, 6 runs (115 atoms): 357 to 658 s each on 16 vCPUs (AMD EPYC, Intel Xeon).", "melt and quench of the insulator on the channel with PET-MAD, 10 runs (298 atoms): 792 to 4,414 s each on 16 vCPUs (AMD EPYC, Intel Xeon).", "r²SCAN relaxation of the stack in the DFT code, 10 runs (388 atoms): 609 to 1,426 s each on 16 vCPUs (AMD EPYC, Intel Xeon)."]}